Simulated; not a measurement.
{"formula": "Ac6UO12", "space_group": "R-3", "property": "Bader charges", "method": {"name": "r²SCAN, with Bader's analysis of the density", "program": "our DFT code", "known_error": "In our tests on over 100 crystals, our DFT code's and VASP's mean charges of an element differed by 0.01 e in the median, and by about 0.3 e at most, in perchlorates, where our DFT code's match a calculation with all the electrons."}, "notes": ["Sites are numbered by element in the order of the structure's list, and are given only where an element's atoms differ by 0.05 e or more.", "A Bader charge is not an oxidation state: in a salt it's usually smaller, and in an alloy it also counts how the atoms share the space.", "Our own script averages the atoms' charges, and gives any maximum of the density on a bond between two like atoms of a non-metal or metalloid to those atoms.", "The values leave out spin–orbit coupling.", "The remaining notes are on the crystal's structure and ground state.", "Where empty 5f levels set the gap, that in r²SCAN can be far narrower than a hybrid functional's, and we haven't tested it against measurement.", "With spin–orbit coupling a gap in r²SCAN is usually too narrow, so it needn't be nearer the real one than the gap without."], "structure": {"cell": {"a": 10.814, "c": 10.315}, "sites": [["Ac", "18f", 0.0455, 0.2533, 0.6486], ["U", "3a", 0, 0, 0], ["O", "18f", 0.0376, 0.2269, 0.4041], ["O", "18f", 0.0403, 0.1842, 0.8957]], "relaxed_in": "r²SCAN", "starting_structure": "a calculated one from the Alexandria database"}, "values": {"mean_charges_e": {"Ac": 2.26, "U": 2.94, "O": -1.37}, "charges_of_unlike_sites_e": {"O1": -1.47, "O2": -1.28}, "mean_basin_volumes_Å3": {"Ac": 22.6, "U": 14.9, "O": 16.5}}, "ground_state": {"method": "r²SCAN", "program": "our DFT code", "energy_above_hull_meV_per_atom": 0, "magnetic_order": "none"}, "run_times": {"this_property": ["Our DFT code, r²SCAN single point with Bader charges (19 atoms, 128 k-points): 16 s on 16 vCPUs (Intel Xeon)."]}}